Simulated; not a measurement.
{"formula": "Ca3Si2O6(OH)2·2H2O", "space_group": "Cc", "property": "band gap under pressure", "method": {"name": "r²SCAN, from cells of slightly less and more volume with the shape and atoms relaxed, at 0 K", "program": "dft", "known_error": "In our tests of r²SCAN on nine mostly stiff crystals without moments, the gap's dE/d ln V was on average 1.0 eV from the measured one and its dE/dP 7 meV per GPa, though a soft crystal's error per GPa can be many times that."}, "notes": ["The remaining notes are on the crystal's structure and ground state.", "The gap in r²SCAN is typically 20 to 30% too narrow, by our tests."], "values": {"gap_slope_with_pressure_meV_per_GPa": 71.0, "gap_slope_with_log_volume_eV": -5.29, "least_direct_gap_slope_with_log_volume_eV": -5.46, "hydrostatic_bulk_modulus_GPa": 74.4}, "structure": {"cell": {"a": 16.212, "b": 5.627, "c": 11.612, "beta": 126.37}, "sites": [["Ca", "4a", 0, 0.2004, 0], ["Ca", "4a", 0.1187, 0.2195, 0.8212], ["Ca", "4a", 0.1836, 0.2878, 0.5786], ["H", "4a", 0.2979, 0.3002, 0.1577], ["H", "4a", 0.3233, 0.1554, 0.5223], ["H", "4a", 0.3267, 0.3665, 0.054], ["H", "4a", 0.3496, 0.0225, 0.7887], ["H", "4a", 0.4063, 0.262, 0.9522], ["H", "4a", 0.4375, 0.112, 0.0852], ["Si", "4a", 0.2222, 0.2314, 0.2888], ["Si", "4a", 0.4738, 0.1974, 0.7893], ["O", "4a", 0.0345, 0.0597, 0.3691], ["O", "4a", 0.0439, 0.4772, 0.8938], ["O", "4a", 0.1499, 0.0151, 0.1834], ["O", "4a", 0.1623, 0.4801, 0.2268], ["O", "4a", 0.2459, 0.1555, 0.4454], ["O", "4a", 0.2678, 0.3591, 0.0575], ["O", "4a", 0.3308, 0.2315, 0.3107], ["O", "4a", 0.3644, 0.1945, 0.7764], ["O", "4a", 0.4368, 0.2813, 0.0546], ["O", "4a", 0.4414, 0.159, 0.6293]], "relaxed_in": "r²SCAN", "starting_structure": "a calculated one from the Materials Project"}, "ground_state": {"method": "r²SCAN", "program": "dft", "energy_above_hull_meV_per_atom": 0, "band_gap_eV": 5.46, "magnetic_order": "none"}, "notes_on_the_results": {"notes": ["With 2% less and more volume (steps of 0.02 in ln V), and the shape and atoms relaxed, the pressure changes by +1.63 and −1.35 GPa, which is a bulk modulus of 74.4 GPa. Each 1% of volume changes a by 0.36%, b by 0.39% and c by 0.39%, and the angles too.", "The r²SCAN gap changes by +108 meV when squeezed and by −104 meV when stretched, so dE/d ln V is −5.29 eV and dE/dP is 71.0 meV per GPa.", "The least direct gap changes by +111 meV when squeezed and by −108 meV when stretched, so its dE/d ln V is −5.46 eV and its dE/dP is 73.4 meV per GPa."]}, "run_times": {"this_property": ["r²SCAN relaxation in a fixed cell, 9 runs (42 atoms, 108 k-points): from 36 s (2 steps) to 86 s (6 steps) on 16 vCPUs (AMD EPYC), summing to 9.7 min.", "r²SCAN single point with band energies, 3 runs (42 atoms, 24 k-points): from 20 s (bands at 27 k-points) to 27 s (bands at 50 k-points) on 16 vCPUs (AMD EPYC), summing to 72 s.", "Together these used 2.9 vCPU-hours."]}}